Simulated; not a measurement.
{"formula": "RbCoRhSe3", "space_group": "P2_1/m", "property": "orbital make-up of the electronic states", "method": {"name": "r²SCAN, with Löwdin's projections of the states", "program": "our DFT code", "known_error": "In our tests on 61 crystals, our DFT code and VASP agreed within 0.05 eV on a centre and 1 point on a share nine times in ten, but another choice of orbitals often changes a share by 10 to 60% of itself, and typically moves a centre by 0.1 eV, or by 0.3 for an early metal's d and 0.7 for a metal's p."}, "notes": ["Our DFT code projects the states on free atoms' orbitals, made orthogonal by Löwdin's method, and our own script averages over energy, so counts and shares are approximate.", "A shell's centre is the mean energy of the middle 80% of its filled states, over all its element's atoms, and its marks are the means around their 10% and 90% points. Its count includes its share of the bonds, so a formally empty shell has one too.", "Energies are from the valence-band top, and states are counted down to −12 eV, or −17 for Rb 4p and Se 4p. A shell may have gaps between its marks, so its centre is a mean and needn't be a level. Weight in a distant band can pull a mark far out, and the centre too.", "The shares of the highest filled and the lowest empty state are means over any states that are degenerate with them. Those within 0.3 eV can differ, since a flatter band nearby can outweigh that state.", "The rest of the states lies in shells that aren't named, such as most elements' outer s, or in no orbital, as between the atoms. Most metals' empty p shells aren't projected on, so their neighbours' counts and shares take in part of that weight.", "These states are calculated without spin–orbit coupling, which would split Rb 4p and Se 4p.", "The remaining notes are on the crystal's structure and ground state.", "r²SCAN's large moments can open a gap in a chalcogenide or pnictide of Fe, Co or Ni that is really a metal, as FeSe is, though a real gap may also be over twice as wide.", "r²SCAN can choose the wrong magnetic order, or give one to a crystal that really has none."], "caution": "The crystal's structure or ground state is in some doubt; see the notes after the results.", "structure": {"cell": {"a": 8.679, "b": 3.802, "c": 9.746, "beta": 115.28}, "sites": [["Rb", "2e", 0.2341, 0.25, 0.255], ["Co", "2e", 0.0826, 0.25, 0.5983], ["Rh", "2e", 0.6729, 0.25, 0.1526], ["Se", "2e", 0.1327, 0.25, 0.8561], ["Se", "2e", 0.525, 0.25, 0.8723], ["Se", "2e", 0.7718, 0.25, 0.4436]], "relaxed_in": "r²SCAN", "starting_structure": "a calculated one from the Alexandria database"}, "values": {"filled_shells": {"Rb 4p": {"electrons_per_atom": 6.0, "centre_eV": -11.63, "lower_mark_eV": -11.9, "upper_mark_eV": -11.5}, "Co 3d": {"electrons_per_atom": 7.6, "centre_eV": -2.66, "lower_mark_eV": -4.6, "upper_mark_eV": -0.5}, "Rh 4d": {"electrons_per_atom": 8.0, "centre_eV": -2.52, "lower_mark_eV": -4.7, "upper_mark_eV": -0.8}, "Se 4p": {"electrons_per_atom": 4.6, "centre_eV": -3.23, "lower_mark_eV": -5.2, "upper_mark_eV": -0.7}}, "shares_within_0.3_eV_of_the_valence_band_top_percent": {"Se 4p": 44, "Co 3d": 37, "Rh 4d": 14, "the rest": 5}, "shares_within_0.3_eV_of_the_conduction_band_bottom_percent": {"Co 3d": 66, "Se 4p": 19, "Rh 4d": 10, "the rest": 5}, "shares_of_the_highest_filled_state_percent": {"Se 4p": 52, "Co 3d": 30, "Rh 4d": 16, "the rest": 3}, "shares_of_the_lowest_empty_state_percent": {"Co 3d": 63, "Se 4p": 16, "Rh 4d": 13, "the rest": 7}}, "ground_state": {"method": "r²SCAN", "program": "our DFT code", "energy_above_hull_meV_per_atom": 5, "magnetic_order": "antiferromagnetic"}, "notes_on_the_results": {"notes": ["The highest energy at which Rb 4p holds most of the states is −11.44 eV, and the next band begins 5.40 eV above that.", "The remaining notes are on the crystal's structure and ground state.", "In its magnetic order, a distortion strains the crystal by up to 1.2% and shifts atoms by up to 0.08 Å, which is averaged out in the structure that is given."]}, "run_times": {"this_property": ["Our DFT code, r²SCAN single point with density of states (24 atoms, 4×4×4 k-mesh, 392-point k-mesh for the density of states, spin-polarised): 10 min on 16 vCPUs (Intel Xeon)."]}}